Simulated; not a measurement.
{"formula": "SrCu2GeS4", "space_group": "P3_221", "property": "point defect", "of": {"defect": "Sb on Ge's site"}, "method": {"name": "r²SCAN supercell at one k-point, searched from several starting structures in PBEsol, corrected for its size, and set against HSE06's band edges", "program": "VASP 6.6.1, with our DFT code for the band edges and the permittivity, and pydefect 0.10.1 for the correction", "known_error": "Twenty donors' levels were 0.15 eV from measured ones on average, but the seven deeper than 0.1 eV were 0.4 off and the worst 1.4; formation energies were 0.5 eV off for Schottky and Frenkel pairs, nearly all in halides, and a like calculation of neutral oxygen vacancies was 0.8 eV off."}, "notes": ["Charges from +1 to −1 were calculated, in a supercell of 72 atoms whose images lie 10.6 Å apart. There, at one mean-value k-point, away from Γ, VASP relaxed eleven defect structures with PBEsol, and then, with r²SCAN, the best at each charge that the defect held. A relaxation stops, often at its first step in the second functional, once it is predicted to gain under 4 meV more in the first or 8 meV in the second, and that gain is counted. One that runs out of steps may have up to 50 meV left. The size correction (after Kumagai and Oba) uses a static permittivity of 10.7 to 11.0 by axis.", "The remaining notes are on the crystal's structure and ground state.", "r²SCAN puts Cu's and Ag's filled d levels too high, so such a compound's gap is typically 0.6 to 1.1 eV too narrow, and can close."], "caution": "Some of these results are doubtful; see the notes after them.", "values": {"host_band_gap_eV": 2.39, "stable_charges": [1, 0, -1], "transition_levels": [{"charges": "+1/0", "above_valence_band_eV": 1.17, "below_conduction_band_eV": 1.22}, {"charges": "0/-1", "above_valence_band_eV": 1.37, "below_conduction_band_eV": 1.02}], "formation_energy_with_fermi_level_at_valence_band_top_eV": {"+1": 0.38, "0": 1.55, "-1": 2.91}, "formation_energy_with_fermi_level_in_mid_gap_eV": 1.55, "growth_for_these_energies": {"favours_the_defect": "most", "chemical_potentials_from_elements_at_0_K_eV": {"Sb": 0.0, "Ge": -0.39}, "in_equilibrium_with": ["elemental Sb", "solid SrS from the Materials Project", "solid Cu₃GeS₄ from Alexandria", "solid Sr₂Sb₂S₅ (structure by analogy)"]}, "unpaired_electrons": {"+1": 0, "0": 1, "-1": 0}, "capture_of_a_carrier": {"charge_before": 1, "captures": "electron", "zero_phonon_line_eV": 1.22, "relaxation_energy_eV": 0.35, "mean_phonon_energy_meV": 38, "huang_rhys_factor": 9.2, "classical_barrier_to_nonradiative_capture_eV": 0.55, "emission_peak_if_radiative_eV": 0.87, "emission_width_at_300_K_eV": 0.34}}, "structure": {"cell": {"a": 6.138, "c": 15.208}, "sites": [["Sr", "3a", 0.4454, 0, "2/3"], ["Cu", "6c", 0.0752, 0.4237, 0.5782], ["Ge", "3b", 0.2854, 0, "1/6"], ["S", "6c", 0.0371, 0.5277, 0.948], ["S", "6c", 0.1022, 0.7674, 0.5022]], "relaxed_in": "r²SCAN", "starting_structure": "a measured one from the Crystallography Open Database"}, "ground_state": {"method": "r²SCAN", "program": "our DFT code", "energy_above_hull_meV_per_atom": 0, "magnetic_order": "none"}, "notes_on_the_results": {"notes": ["Aligned by the mean electrostatic potential, HSE06's valence-band top lies 0.65 eV below r²SCAN's, and its conduction-band bottom 0.19 eV above r²SCAN's, whose gap is 1.54 eV with the supercell's settings. Unless it is said below, a deep level stays put while those edges move, so its depth changes by that edge's shift.", "At a charge of +1, it has 4 S at 2.39 Å, where Ge had 4 S at 2.23 Å. At a charge of 0, with one unpaired electron and 71% of the atoms' spin on four S and one Sb, it has 4 S at 2.47 to 2.51 Å, where Ge had 4 S at 2.23 Å. At a charge of −1, it has 4 S at 2.52 to 2.61 Å, where Ge had 4 S at 2.23 Å, and lies 0.6 Å off the site.", "At a charge of +1 the defect can capture an electron from the conduction-band bottom, which frees 1.22 eV. The atoms then move, by 2.2 amu^½ Å in mass-weighted distance, and give 0.35 eV to phonons, so the emission peaks at 0.87 eV. Of that relaxation, 0.08 eV is the correction for the cell's size, mostly for the ions' polarisation beyond it. The motion and its forces are only those within the cell. By the forces that set off that motion, the phonons' mean energy is 38 meV, and so the Huang–Rhys factor is 9.2. That makes the band 0.27 eV wide at half its height in the cold, and 0.34 eV at 300 K. The two states' parabolas cross 0.55 eV up, which is the classical barrier to capture without light. Any error in HSE06's gap passes into these energies. Stiff modes rule the phonons' mean energy, so the Huang–Rhys factor is a lower bound. In our tests in GaN, this method's emission peaks were 0.15 to 0.9 eV too low.", "The charge 0 is stable by only 0.10 eV, which is within this method's error, so it may not be stable at all. Only the nearest neighbours are listed, so longer bonds may be left out.", "The remaining notes are on the crystal's structure and ground state.", "The crystal's relaxation began in space group P3_2 with 24 atoms in the primitive cell, and ended within 0.03 Å of the higher symmetry of space group P3_221.", "An estimate puts this formula's other structure higher. It rests on a stored DFT result in ABINIT's r²SCAN, shifted by a fit to the scale of our DFT code's r²SCAN. Only the shift depends on a structure that a learned potential relaxed."]}, "run_times": {"this_property": ["Our DFT code, r²SCAN single point, 2 runs (24 atoms): 23 s (72 k-points) and 28 s (32 k-points) on 4 vCPUs.", "Our DFT code, HSE06 single point with band energies (24 atoms, 32 k-points, bands at 4 k-points): 4.4 min on 16 vCPUs (AMD EPYC).", "Our DFT code, r²SCAN single point with band energies (24 atoms, 50 k-points, bands at 4 k-points): 16 s on 16 vCPUs (AMD EPYC).", "Our DFT code, r²SCAN DFPT Γ-point phonons, permittivity and Born charges with their ground state (24 atoms, 36 k-points, further k-points of its own for the field's response): 4.0 min on 16 vCPUs (Intel Xeon).", "pydefect, finite-size charge corrections, 11 runs: 2 to 4 s each on 4 vCPUs, summing to 28 s.", "Its runs, timed or not, include those on the perfect crystal, and any on an element, but not those behind its hull of competing phases."]}}